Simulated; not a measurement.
{"formula": "TiNb2Pd8", "space_group": "C2/m", "property": "Bader charges", "method": {"name": "r²SCAN, with Bader's analysis of the density", "program": "our DFT code", "known_error": "In our tests on over 100 crystals, our DFT code's and VASP's mean charges of an element differed by 0.01 e in the median, and by about 0.3 e at most, in perchlorates, where our DFT code's match a calculation with all the electrons."}, "notes": ["Sites are numbered by element in the order of the structure's list, and are given only where an element's atoms differ by 0.05 e or more.", "A Bader charge is not an oxidation state: in a salt it's usually smaller, and in an alloy it also counts how the atoms share the space.", "Our own script averages the atoms' charges, and gives any maximum of the density on a bond between two like atoms of a non-metal or metalloid to those atoms.", "Electrons between the atoms, as in an electride, count as an atom's unless the density has a maximum there."], "structure": {"cell": {"a": 14.065, "b": 3.962, "c": 6.41, "beta": 108.42}, "sites": [["Ti", "2a", 0, 0, 0], ["Nb", "4i", 0.2809, 0, 0.3436], ["Pd", "4i", 0.0992, 0, 0.4467], ["Pd", "4i", 0.179, 0, 0.9109], ["Pd", "4i", 0.3583, 0, 0.8109], ["Pd", "4i", 0.4587, 0, 0.266]], "relaxed_in": "r²SCAN", "starting_structure": "a calculated one from the Alexandria database"}, "values": {"mean_charges_e": {"Ti": 1.57, "Nb": 1.43, "Pd": -0.55}, "charges_of_unlike_sites_e": {"Pd1": -0.62, "Pd2": -0.52, "Pd3": -0.63, "Pd4": -0.44}, "mean_basin_volumes_Å3": {"Ti": 9.9, "Nb": 12.9, "Pd": 16.7}}, "ground_state": {"method": "r²SCAN", "program": "our DFT code", "energy_above_hull_meV_per_atom": 83, "magnetic_order": "none"}, "run_times": {"this_property": ["Our DFT code, r²SCAN single point with Bader charges (11 atoms, 600 k-points): 38 s on 16 vCPUs (Intel Xeon)."]}}